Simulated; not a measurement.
{"formula": "Sr2GaSbTe5", "space_group": "Cmc2_1", "property": "spin–orbit splittings at the band edges", "method": {"name": "r²SCAN with spin–orbit coupling", "program": "dft", "known_error": "In our tests on 11 semiconductors with no atom heavier than tellurium, r²SCAN's split-off energies were typically 5% under the measured ones (in Carrier and Wei, arXiv:cond-mat/0403409), while its gaps are usually too narrow, and its spin splittings have had only one test against measurement (Sakano et al., arXiv:1205.3005)."}, "notes": ["The bands, and so the gap, were made self-consistent with spin–orbit coupling, with no atom moved.", "Coordinates of k are in the reciprocal axes of the conventional cell.", "The remaining notes are on the crystal's structure and ground state.", "Without spin–orbit coupling, a narrow gap in r²SCAN+rVV10 of a compound of Sb, Te, Hg or Tl can be too wide as well as too narrow."], "values": {"r²SCAN_gap_without_the_coupling_eV": 0.62, "r²SCAN_gap_with_the_coupling_eV": 0.56, "valence_top_at": "near k = (0.23, 1, 0)", "conduction_bottom_at": "near k = (0.01, 0, 0)", "valence_spin_splitting_meV": 52, "conduction_spin_splitting_meV": 17, "conduction_spin_splitting_coefficient_α_eV_Å": 0.87}, "structure": {"cell": {"a": 4.377, "b": 19.837, "c": 13.618}, "sites": [["Sr", "4a", 0, 0.1121, 0], ["Sr", "4a", 0, 0.1256, 0.3669], ["Ga", "4a", 0, 0.4371, 0.2471], ["Sb", "4a", 0, 0.211, 0.6586], ["Te", "4a", 0, 0.0448, 0.6359], ["Te", "4a", 0, 0.2824, 0.0071], ["Te", "4a", 0, 0.3122, 0.3202], ["Te", "4a", 0, 0.3556, 0.6813], ["Te", "4a", 0, 0.4971, 0.911]], "relaxed_in": "r²SCAN+rVV10", "starting_structure": "a calculated one from the Alexandria database"}, "ground_state": {"method": "r²SCAN+rVV10", "program": "dft", "energy_above_hull_meV_per_atom": 15, "magnetic_order": "none"}, "notes_on_the_results": {"notes": ["Without the coupling, neither edge is a threefold level that lies clear of the other bands, so no split-off energy is given.", "Spins at the valence edge: the band's two branches lie 52 meV apart, with their spins along [0 1 0]. The edge is a valley away from the k-points at which time reversal makes them meet, so it has no linear coefficient. Of such points the band comes nearest to the edge at Γ, 296 meV lower, near which its branches part by 2αk, with α of 0.45 eV Å across [0 0 1] and next to nothing along it.", "Spins at the conduction edge: the band's two branches lie 17 meV apart. The edge lies 0.010 Å⁻¹ from Γ, where time reversal makes them meet, and 5.3 meV lower than the band there. Near Γ they part by 2αk, with a linear coefficient α of 0.87 eV Å along [1 0 0], 0.37 along [0 1 0], and next to nothing at right angles to both. The spins circle round the point at right angles to k, in Rashba's pattern. Their component along any one axis makes up at most 84% of their squared length, with each direction of k weighted by its splitting squared. Rashba's pattern makes up 86% of the spins' squared length, with the same weights."]}, "run_times": {"this_property": ["r²SCAN single point, 2 runs (18 atoms): 25 s (20 k-points) and 60 s (80 k-points) on 4 vCPUs (AMD EPYC).", "r²SCAN single point with band energies, 2 runs (18 atoms, 80 k-points): 28 s (bands at 12 k-points) and 44 s (bands at 66 k-points) on 16 vCPUs (AMD EPYC).", "r²SCAN+SOC single point with band energies (18 atoms, 24 k-points, with a search for the band edges over many further k-points): 2.6 min on 16 vCPUs (AMD EPYC).", "Together these used 67 vCPU-minutes."]}}